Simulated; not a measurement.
{"formula": "ZrCu8In3", "space_group": "R3m", "property": "orbital make-up of the electronic states", "method": {"name": "r²SCAN, with Löwdin's projections of the states", "program": "our DFT code", "known_error": "In our tests on 61 crystals, our DFT code and VASP agreed within 0.05 eV on a centre and 1 point on a share nine times in ten, but another choice of orbitals often changes a share by 10 to 60% of itself, and typically moves a centre by 0.1 eV, or by 0.3 for an early metal's d and 0.7 for a metal's p."}, "notes": ["Our DFT code projects the states on free atoms' orbitals, made orthogonal by Löwdin's method, and our own script averages over energy, so counts and shares are approximate.", "A shell's centre is the mean energy of the middle 80% of its filled states, over all its element's atoms, and its marks are the means around their 10% and 90% points. Its count includes its share of the bonds, so a formally empty shell has one too.", "Energies are from the Fermi level, and states are counted down to −12 eV, or −17 for Zr 4d, In 5s and In 5p. A shell may have gaps between its marks, so its centre is a mean and needn't be a level. Weight in a distant band can pull a mark far out, and the centre too.", "Densities of states are of both spins, and are converged to about 5%, except beside narrow peaks and in dips. Those at the Fermi level are averaged over about 0.1 eV, so beside a steep edge they take in its tail.", "The rest of the states lies in shells that aren't named, such as most elements' outer s, or in no orbital, as between the atoms. Most metals' empty p shells aren't projected on, so their neighbours' counts and shares take in part of that weight.", "These states are calculated without spin–orbit coupling, which would split In 5p."], "structure": {"cell": {"a": 4.979, "c": 24.494}, "sites": [["Zr", "3a", 0, 0, 0], ["Cu", "3a", 0, 0, 0.1877], ["Cu", "3a", 0, 0, 0.6875], ["Cu", "9b", 0.1666, 0.8334, 0.271], ["Cu", "9b", 0.1668, 0.8332, 0.7709], ["In", "3a", 0, 0, 0.3754], ["In", "3a", 0, 0, 0.4996], ["In", "3a", 0, 0, 0.8757]], "relaxed_in": "r²SCAN", "starting_structure": "a calculated one from the Alexandria database"}, "values": {"filled_shells": {"Zr 4d": {"electrons_per_atom": 3.2, "centre_eV": -2.82, "lower_mark_eV": -5.8, "upper_mark_eV": -0.6}, "Cu 3d": {"electrons_per_atom": 9.7, "centre_eV": -3.41, "lower_mark_eV": -4.6, "upper_mark_eV": -2.2}, "In 5s": {"electrons_per_atom": 1.2, "centre_eV": -6.26, "lower_mark_eV": -9.5, "upper_mark_eV": -1.6}, "In 5p": {"electrons_per_atom": 2.6, "centre_eV": -3.91, "lower_mark_eV": -7.7, "upper_mark_eV": -0.8}}, "states_at_the_fermi_level_per_eV_per_atom": 0.27, "mean_states_per_eV_per_atom_in_ranges_from_the_fermi_level": {"−1.5 to 0 eV": 0.39, "−0.3 to 0 eV": 0.21, "0 to 0.3 eV": 0.34, "0 to 1.5 eV": 0.47}, "shares_at_the_fermi_level_percent": {"Zr 4d": 29, "In 5p": 24, "Cu 3d": 19, "In 5s": 7, "the rest": 21}, "states_at_the_fermi_level_per_eV_per_atom_of_its_element": {"Zr 4d": 0.92, "Cu 3d": 0.075, "In 5s": 0.077, "In 5p": 0.26}}, "ground_state": {"method": "r²SCAN", "program": "our DFT code", "energy_above_hull_meV_per_atom": 0, "magnetic_order": "none"}, "notes_on_the_results": {"notes": ["Within 1.5 eV of the Fermi level the density of states, per eV and atom and averaged over about 0.1 eV, is highest (0.71) at +0.80 eV. It stays above half of that from +0.18 to +1.23 eV. Within 1.5 eV of the Fermi level it is lowest (0.18) at −0.25 eV."]}, "run_times": {"this_property": ["Our DFT code, r²SCAN single point with density of states (12 atoms, 9×9×9 k-mesh, 16×16×16 k-mesh for the density of states): 1.8 min on 16 vCPUs (AMD EPYC)."]}}